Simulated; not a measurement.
{"material": "amorphous Ta₇₁Y₂₉ oxide", "nominal_atomic_percent": {"O": 68.85, "Ta": 22.12, "Y": 9.03}, "how_its_cells_were_made": "The learned potential PET-MAD-S 1.6 cooled 6 melts of about 100 atoms (starting temperature 4300 to 4500 K) at 95 to 98 K/ps, with its pressure corrected to DFT's, to 45% of their starting temperature, and then to 300 K in a few ps. VASP, in r²SCAN+rVV10 without spin, then relaxed each glass's atoms and volume at 0 K. Springs kept the hot anions from pairing. So fast a quench leaves more disorder than a real glass has, and the composition may really crystallise or unmix.", "cell": "Number 5 of 6. One cell's values scatter about the glass's.", "atoms_in_the_cell": {"O": 71, "Ta": 23, "Y": 9}, "structure": {"method": "A learned potential's quench, last relaxed in r²SCAN+rVV10 by our DFT code.", "cubic_cell_side_angstrom": 11.145, "positions_angstrom": {"O": [[6.1, 10.4, 9.37], [6.59, 3.31, 4.0], [5.87, 7.7, 5.9], [5.15, 9.29, 3.77], [3.46, 2.26, 1.03], [2.21, 2.73, 3.36], [2.63, 7.13, 4.58], [3.08, 10.95, 9.74], [9.3, 5.24, 4.08], [5.55, 10.4, 6.55], [3.2, 6.71, 7.0], [10.22, 8.4, 2.98], [0.29, 8.27, 9.48], [6.2, 1.38, 1.53], [2.89, 2.93, 9.49], [5.91, 5.24, 6.84], [7.82, 9.23, 3.83], [0.2, 6.95, 4.93], [7.45, 5.12, 2.27], [0.91, 0.0, 8.24], [6.01, 6.2, 0.1], [0.45, 3.98, 5.14], [0.69, 2.65, 0.79], [0.57, 6.72, 0.62], [4.03, 6.9, 1.3], [4.63, 4.92, 9.39], [7.71, 8.0, 9.63], [0.71, 6.13, 7.18], [4.95, 7.9, 9.55], [7.67, 9.5, 0.67], [5.89, 2.63, 10.0], [2.13, 9.55, 5.2], [5.31, 2.66, 7.36], [4.87, 9.97, 0.74], [2.33, 6.22, 9.62], [0.16, 11.14, 2.79], [3.97, 2.09, 5.13], [9.92, 0.96, 7.28], [7.88, 3.09, 8.22], [1.54, 2.64, 7.23], [0.49, 10.99, 10.75], [1.06, 5.03, 2.48], [8.97, 6.39, 6.42], [5.96, 0.58, 4.32], [0.36, 4.46, 9.36], [8.73, 0.06, 2.26], [1.97, 9.13, 2.46], [7.49, 5.44, 8.85], [8.71, 7.0, 1.0], [7.28, 1.34, 6.41], [6.01, 6.7, 3.42], [2.28, 9.11, 7.69], [9.7, 10.77, 5.17], [8.06, 9.17, 6.64], [8.66, 2.68, 1.78], [9.89, 4.0, 7.25], [1.52, 0.82, 5.2], [9.68, 6.0, 9.81], [9.3, 10.12, 8.96], [3.6, 0.53, 7.08], [2.79, 8.57, 10.56], [8.15, 4.17, 10.81], [10.0, 2.44, 9.91], [8.06, 0.87, 10.78], [9.13, 2.69, 4.81], [5.68, 3.78, 1.07], [3.16, 4.72, 0.45], [3.06, 4.35, 5.86], [11.07, 8.98, 6.73], [3.47, 0.31, 2.94], [4.22, 4.67, 3.13]], "Ta": [[9.46, 4.08, 9.22], [6.28, 9.35, 5.17], [4.45, 9.73, 10.18], [4.18, 3.25, 10.79], [5.43, 5.59, 2.04], [8.84, 2.28, 6.62], [1.98, 10.62, 3.48], [8.23, 3.71, 3.37], [1.77, 7.62, 6.23], [3.96, 6.66, 10.58], [1.99, 2.89, 5.38], [9.66, 10.08, 7.02], [0.43, 6.45, 10.03], [7.2, 2.45, 0.36], [2.06, 10.85, 6.72], [9.68, 10.15, 3.42], [1.44, 9.78, 9.65], [7.79, 10.05, 10.1], [7.84, 6.38, 10.69], [5.33, 1.11, 6.07], [6.1, 4.07, 8.25], [10.48, 5.5, 5.8], [1.93, 3.65, 1.74]], "Y": [[7.28, 7.15, 7.47], [10.24, 1.11, 0.93], [1.1, 7.2, 2.84], [0.94, 1.98, 9.34], [4.69, 2.26, 3.05], [4.45, 6.01, 5.16], [6.37, 10.46, 2.28], [2.43, 4.7, 7.96], [8.34, 7.03, 3.12]]}}, "density": {"method": "The volume that VASP's r²SCAN+rVV10 gave after the learned potential's quench.", "known_error": "It was 4% from the measured density (root mean square) in 45 oxide glasses and dense films.", "g_per_cm3": 7.31}, "thermal_conductivity": {"method": "Calculated by the harmonic theory of Allen and Feldman, in r²SCAN+rVV10 without spin, by our plane-wave PAW DFT code. That relaxed the cell's atoms again at its volume, to 0.003 eV/Å, and found its force constants by perturbation theory, at 500 eV and Γ. They were interpolated to 4×4×4 wavevectors, with the long-ranged forces of the Born charges. A mode's diffusivity sums its couplings to the others by the heat flux, and we gave that sum's delta function a Gaussian's standard deviation of 1 meV, which is four spacings of the lower half of the modes. The modes have Bose–Einstein statistics, and the structure is frozen at every temperature. Anharmonicity, the long free paths of sound waves, any electrons' heat and a film's interfaces are left out.", "known_error": "It usually reads low, and it failed its check on films. For about 55 bulk oxide glasses at room temperature, it gave a median 0.8 of the measured value, and 0.65 to 1.1 for eight in ten. About a quarter of those were measured as diffusivities, which we multiplied by our own heat capacities. For 19 oxide and nitride films the median was 0.8 too, but that range was 0.5 to 1.6, and it predicted the changes between one laboratory's films no better than assuming none. In–Zn and In–Ga–Zn oxides read 0.45 to 0.75, and no oxide of Hf or Zr could be checked. Other temperatures are nearly unchecked, and the cold values can be much lower still, as Si₃N₄'s was at 100 K.", "at_300_k_w_per_m_k": 0.71, "along_x_y_and_z_at_300_k_w_per_m_k": [0.71, 0.736, 0.686], "by_temperature_w_per_m_k": {"100 K": 0.373, "150 K": 0.501, "200 K": 0.594, "250 K": 0.661, "300 K": 0.71, "400 K": 0.774, "500 K": 0.81, "600 K": 0.833}}, "dielectric_response": {"method": "Perturbation theory in r²SCAN+rVV10 by our DFT code, on a shifted 2×2×2 mesh, with the ions' part from the harmonic modes at Γ. One soft mode can dominate that part in a cell.", "known_error": "These weren't themselves checked against measurements. In 356 oxide cells both constants were a median 2% above those of a method in VASP, whose static constant erred by about 25% against measured oxides. That one was 1.6 to 1.8 times too high for five of nine films with much La or Zr, and only 0.4 to 0.6 of the four highest measured constants, those of Nb₂O₅, SrTa₂O₆, LaLuO₃ and a bismuth borate.", "electronic_dielectric_constant": 4.17, "static_dielectric_constant": 27.9, "mean_born_charges_e": {"O": -2.33, "Ta": 5.56, "Y": 4.15}}, "run_times": ["r²SCAN+rVV10 relaxation, perturbation theory with a field and Allen–Feldman sums in our DFT code (103 atoms): 699 s on 16 vCPUs (AMD EPYC)."]}